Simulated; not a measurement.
{"formula": "Mn3Pt4Cu", "space_group": "Pmmm", "property": "plasma frequency and Fermi velocity", "method": {"name": "r²SCAN", "program": "The DFT code and BoltzTraP2 26.3.1", "known_error": "In our tests on 28 metals, its plasma frequencies missed the measured ones by 13% in the median and were mostly too high, most of all in the magnets Fe and FeSn, at 1.7 and 2.6 times the measured."}, "notes": ["BoltzTraP2 interpolated the bands from 760 irreducible k-points. The sums over the Fermi surface are at 300 K, without spin–orbit coupling. The plasma frequency is Drude's, unscreened. All electrons are taken to have one mean free path λ, which isn't calculated. Correlations that make electrons heavier are left out.", "These are the figures of the magnetic order that is given, and can change much with that order.", "The remaining notes are on the crystal's structure and ground state.", "r²SCAN can give a metal moments that are too large, or that the real one lacks, and can choose the wrong order.", "r²SCAN's large moments on Mn made several metals' volumes over 5% too large in our tests."], "structure": {"cell": {"a": 3.662, "b": 3.965, "c": 7.934}, "sites": [["Mn", "1a", 0, 0, 0], ["Mn", "2r", 0, 0.5, 0.2551], ["Pt", "1f", 0.5, 0.5, 0], ["Pt", "1h", 0.5, 0.5, 0.5], ["Pt", "2s", 0.5, 0, 0.2509], ["Cu", "1c", 0, 0, 0.5]], "relaxed_in": "r²SCAN", "starting_structure": "a calculated one from the Alexandria database"}, "values": {"plasma_frequency_eV": 4.42, "rms_fermi_velocity_1e5_m_per_s": 6.89, "resistivity_times_mean_free_path_1e-16_ohm_m2": 18.3, "lowest_plasma_frequency_eV": 3.93, "highest_plasma_frequency_eV": 5.01, "resistivity_times_mean_free_path_along_best_axis_1e-16_ohm_m2": 14.5, "resistivity_times_mean_free_path_along_worst_axis_1e-16_ohm_m2": 22.8, "spin_polarisation_of_current_percent": 32}, "ground_state": {"method": "r²SCAN", "program": "dft", "energy_above_hull_meV_per_atom": 0, "magnetic_order": "ferrimagnetic"}, "notes_on_the_results": {"notes": ["The plasma frequency is 5.01 eV along b, 4.25 along c and 3.93 along a, with a root mean square of 4.42.", "The resistivity times λ is 14.5 × 10⁻¹⁶ Ω m² along b, 19.5 along c and 22.8 along a, with a harmonic mean of 18.3.", "The mean plasma frequency is 3.59 eV for the majority spin and 2.58 eV for the minority spin, which add in squares. In these sums the two spins have 0.16 and 0.07 states per eV and atom, with root-mean-square velocities of 6.76 and 7.15 × 10⁵ m/s. With one relaxation time, the current's spin polarisation is 32%, in favour of the majority spin."]}, "run_times": {"this_property": ["r²SCAN single point with band energies, 6 runs (8 atoms, 770 k-points, spin-polarised): from 16 s (bands at 125 k-points) to 26 s (bands at 320 k-points) on 16 vCPUs (AMD EPYC), summing to 2.1 min.", "BoltzTraP2, band interpolation and Boltzmann transport, 3 runs (8 atoms, 13 bands): from 14 s (125 irreducible k-points) to 17 s (760 irreducible k-points) on 4 vCPUs (Intel Xeon), summing to 48 s.", "Together these used 37 vCPU-minutes."]}}